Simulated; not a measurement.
{"formula": "BaZn2GeSi", "space_group": "I4mm", "property": "orbital make-up of the electronic states", "method": {"name": "r²SCAN, with Löwdin's projections of the states", "program": "our DFT code", "known_error": "In our tests on 61 crystals, our DFT code and VASP agreed within 0.05 eV on a centre and 1 point on a share nine times in ten, but another choice of orbitals often changes a share by 10 to 60% of itself, and typically moves a centre by 0.1 eV, or by 0.3 for an early metal's d and 0.7 for a metal's p."}, "notes": ["Our DFT code projects the states on free atoms' orbitals, made orthogonal by Löwdin's method, and our own script averages over energy, so counts and shares are approximate.", "A shell's centre is the mean energy of the middle 80% of its filled states, over all its element's atoms, and its marks are the means around their 10% and 90% points. Its count includes its share of the bonds, so a formally empty shell has one too.", "In our tests against measurement (in arXiv:1505.05245 and arXiv:2007.11150), r²SCAN put the d states of Zn and Cd 1.6 to 3.2 eV too high.", "Energies are from the Fermi level, and states are counted down to −17 eV. A shell may have gaps between its marks, so its centre is a mean and needn't be a level. Weight in a distant band can pull a mark far out, and the centre too.", "Densities of states are of both spins, and are converged to about 5%, except beside narrow peaks and in dips. Those at the Fermi level are averaged over about 0.1 eV, so beside a steep edge they take in its tail.", "The rest of the states lies in shells that aren't named, such as most elements' outer s, or in no orbital, as between the atoms. Most metals' empty p shells aren't projected on, so their neighbours' counts and shares take in part of that weight.", "The empty d shell of Ba is projected on for the shares, and not for the counts.", "The d shell of Ba is wide enough to take in part of the neighbours' states, so its weight at the Fermi level can be too high.", "These states are calculated without spin–orbit coupling, which would split Ba 5p."], "values": {"filled_shells": {"Ba 5p": {"electrons_per_atom": 6.0, "centre_eV": -13.72, "lower_mark_eV": -13.9, "upper_mark_eV": -12.3}, "Zn 3d": {"electrons_per_atom": 10.0, "centre_eV": -7.71, "lower_mark_eV": -8.0, "upper_mark_eV": -7.4}, "Ge 4s": {"electrons_per_atom": 1.6, "centre_eV": -8.76, "lower_mark_eV": -10.6, "upper_mark_eV": -3.9}, "Ge 4p": {"electrons_per_atom": 3.8, "centre_eV": -2.91, "lower_mark_eV": -7.0, "upper_mark_eV": -0.9}, "Si 3p": {"electrons_per_atom": 3.8, "centre_eV": -3.04, "lower_mark_eV": -7.1, "upper_mark_eV": -1.0}}, "states_at_the_fermi_level_per_eV_per_atom": 0.16, "mean_states_per_eV_per_atom_in_ranges_from_the_fermi_level": {"−1.5 to 0 eV": 0.31, "−0.3 to 0 eV": 0.18, "0 to 0.3 eV": 0.14, "0 to 1.5 eV": 0.31}, "shares_at_the_fermi_level_percent": {"Ge 4p": 26, "Si 3p": 25, "Ba 5d": 17, "Zn 3d": 2, "Ge 4s": 2, "the rest": 28}, "states_at_the_fermi_level_per_eV_per_atom_of_its_element": {"Ba 5d": 0.14, "Zn 3d": 0.007, "Ge 4s": 0.013, "Ge 4p": 0.21, "Si 3p": 0.2}}, "structure": {"cell": {"a": 4.519, "c": 10.277}, "sites": [["Ba", "2a", 0, 0, 0], ["Zn", "4b", 0, 0.5, 0.2488], ["Ge", "2a", 0, 0, 0.3817], ["Si", "2a", 0, 0, 0.6261]], "relaxed_in": "r²SCAN", "starting_structure": "a calculated one from the Open Quantum Materials Database"}, "ground_state": {"method": "r²SCAN", "program": "our DFT code", "energy_above_hull_meV_per_atom": 2, "magnetic_order": "none"}, "notes_on_the_results": {"notes": ["Within 1.5 eV of the Fermi level the density of states, per eV and atom and averaged over about 0.1 eV, is highest (0.49) at the lower end of that range. Within 1.5 eV of the Fermi level it is lowest (0.13) at +0.20 eV."]}, "run_times": {"this_property": ["Our DFT code, r²SCAN single point with density of states, 2 runs (5 atoms, 9×9×9 k-mesh, 16×16×16 k-mesh for the density of states): 54 to 62 s each on 4 vCPUs (AMD EPYC).", "Of these, the runs added for the analysis of the shells (methods run: r²SCAN) used 3.6 vCPU-minutes.", "Of these, the runs added for the analysis of the Fermi level (methods run: r²SCAN) used 4.1 vCPU-minutes.", "A calculation may also rest on runs that weren't added for it."]}}